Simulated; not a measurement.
{"formula": "CmPt2", "space_group": "Fd-3m", "property": "orbital make-up of the electronic states", "method": {"name": "r²SCAN, with Löwdin's projections of the states", "program": "our DFT code", "known_error": "In our tests on 61 crystals, our DFT code and VASP agreed within 0.05 eV on a centre and 1 point on a share nine times in ten, but another choice of orbitals often changes a share by 10 to 60% of itself, and typically moves a centre by 0.1 eV, or by 0.3 for an early metal's d and 0.7 for a metal's p."}, "notes": ["Our DFT code projects the states on free atoms' orbitals, made orthogonal by Löwdin's method, and our own script averages over energy, so counts and shares are approximate.", "A shell's centre is the mean energy of the middle 80% of its filled states, over all its element's atoms, and its marks are the means around their 10% and 90% points. Its count includes its share of the bonds, so a formally empty shell has one too.", "Energies are from the Fermi level, and states are counted down to −12 eV, or −17 for Cm 6d. A shell may have gaps between its marks, so its centre is a mean and needn't be a level. Weight in a distant band can pull a mark far out, and the centre too.", "In reality the 5f states of Cm are much changed by spin–orbit coupling and by correlation, which are left out, so their figures are only a rough guide.", "Densities of states are of both spins, and are converged to about 5%, except beside narrow peaks and in dips. Those at the Fermi level are averaged over about 0.1 eV, so beside a steep edge they take in its tail.", "The rest of the states lies in shells that aren't named, such as most elements' outer s, or in no orbital, as between the atoms. Most metals' empty p shells aren't projected on, so their neighbours' counts and shares take in part of that weight.", "The d shell of Cm is wide enough to take in part of the neighbours' states, so its weight in the filled states and at the Fermi level can be too high.", "These states are calculated without spin–orbit coupling, which would split Pt 5d.", "The remaining notes are on the crystal's structure and ground state.", "Nearly all the compounds of Cm from which the hull is built are copies of like elements' compounds, so a missing competing phase is likelier than usual.", "r²SCAN can choose the wrong magnetic order in a metal."], "values": {"filled_shells": {"Cm 6d": {"electrons_per_atom": 2.2, "centre_eV": -3.44, "lower_mark_eV": -6.1, "upper_mark_eV": -0.5}, "Cm 5f": {"electrons_per_atom": 7.1, "centre_eV": -3.69, "lower_mark_eV": -4.2, "upper_mark_eV": -3.1}, "Pt 5d": {"electrons_per_atom": 8.9, "centre_eV": -3.6, "lower_mark_eV": -5.7, "upper_mark_eV": -1.5}}, "states_at_the_fermi_level_per_eV_per_atom": 0.37, "mean_states_per_eV_per_atom_in_ranges_from_the_fermi_level": {"−1.5 to 0 eV": 0.56, "−0.3 to 0 eV": 0.41, "0 to 0.3 eV": 0.46, "0 to 1.5 eV": 1.02}, "shares_at_the_fermi_level_percent": {"Pt 5d": 34, "Cm 6d": 30, "Cm 5f": 9, "the rest": 27}, "states_at_the_fermi_level_per_eV_per_atom_of_its_element": {"Cm 6d": 0.34, "Cm 5f": 0.097, "Pt 5d": 0.19}}, "structure": {"origin_choice": 2, "cell": {"a": 7.706}, "sites": [["Cm", "8a", 0.125, 0.125, 0.125], ["Pt", "16d", 0.5, 0.5, 0.5]], "relaxed_in": "r²SCAN", "starting_structure": "a measured one from the Crystallography Open Database"}, "ground_state": {"method": "r²SCAN", "program": "our DFT code", "energy_above_hull_meV_per_atom": 0, "magnetic_order": "antiferromagnetic"}, "notes_on_the_results": {"notes": ["Within 1.5 eV of the Fermi level the density of states, per eV and atom and averaged over about 0.1 eV, is highest (3.88) at the upper end of that range. Within 1.5 eV of the Fermi level it is lowest (0.32) at +0.80 eV."]}, "run_times": {"this_property": ["Our DFT code, r²SCAN single point with density of states (12 atoms, 8×8×8 k-mesh, 14×14×14 k-mesh for the density of states, spin-polarised): 72 s on 16 vCPUs (AMD EPYC)."]}}